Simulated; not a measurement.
{"formula": "AgAu3S2", "space_group": "R-3m", "property": "Bader charges", "method": {"name": "r²SCAN+rVV10, with Bader's analysis of the density", "program": "our DFT code", "known_error": "In our tests on over 100 crystals, our DFT code's and VASP's mean charges of an element differed by 0.01 e in the median, and by about 0.3 e at most, in perchlorates, where our DFT code's match a calculation with all the electrons."}, "notes": ["A Bader charge is not an oxidation state: in a salt it's usually smaller, and in an alloy it also counts how the atoms share the space.", "Our own script averages the atoms' charges, and gives any maximum of the density on a bond between two like atoms of a non-metal or metalloid to those atoms.", "The values leave out spin–orbit coupling.", "The remaining notes are on the crystal's structure and ground state.", "r²SCAN+rVV10 puts Cu's and Ag's filled d levels too high, so such a compound's gap is typically 0.6 to 1.1 eV too narrow, and can close.", "With spin–orbit coupling a gap in r²SCAN+rVV10 is usually too narrow, so it needn't be nearer the real one than the gap without."], "caution": "The crystal's structure or ground state is in some doubt; see the notes after the results.", "structure": {"cell": {"a": 6.432, "c": 11.387}, "sites": [["Ag", "3a", 0, 0, 0], ["Au", "9e", 0.5, 0, 0], ["S", "6c", 0, 0, 0.2143]], "relaxed_in": "r²SCAN+rVV10", "starting_structure": "a calculated one, made by putting other elements into a structure from the Materials Project or the Crystallography Open Database and relaxing it with the learned potential PET-OMat"}, "values": {"mean_charges_e": {"Ag": 0.44, "Au": 0.12, "S": -0.4}, "mean_basin_volumes_Å3": {"Ag": 19.5, "Au": 25.8, "S": 19.6}}, "ground_state": {"method": "r²SCAN+rVV10", "program": "our DFT code", "energy_above_hull_meV_per_atom": 34, "magnetic_order": "none"}, "notes_on_the_results": {"notes": ["The remaining notes are on the crystal's structure and ground state.", "The crystal's relaxation moved far from the starting structure."]}, "run_times": {"this_property": ["Our DFT code, r²SCAN+rVV10 single point with Bader charges (6 atoms, 7×7×7 k-mesh): 27 s on 4 vCPUs (Intel Xeon)."]}}